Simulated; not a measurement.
{"formula": "Ho3CuGeS7", "space_group": "P6_3", "property": "lattice thermal conductivity", "of": {"temperature_K": 600}, "method": {"name": "the phonons' Boltzmann equation with three-phonon, four-phonon and isotope scattering, and wave-like tunnelling between branches, on forces from r²SCAN", "program": "Our DFT code, phono3py 4.13 and FourPhonon 1.3, with our own scripts for the force constants", "known_error": "In our test of r²SCAN near 300 K on 7 crystals with such strongly damped phonons, it was typically a factor of 1.4 from the measured value, and mostly too low."}, "notes": ["The crystal is taken as perfectly ordered, and any mixing of its elements on one kind of site, as in a solid solution, would usually lower the conductivity, and greatly if their masses differ widely.", "The conductivity is a mean over directions, for the perfect lattice as it is at 0 K, whether or not that survives to this temperature.", "The force constants were fitted to the forces in 58 randomly displaced supercells, with Born charges found by perturbation theory in our DFT code with r²SCAN.", "The strongest bonds set the cubic forces' share, which says little of a loosely held atom.", "The carriers' medians are weighted by the heat that each mode carries, and that of the free path needn't be the product of the other two. These medians follow whichever modes still carry the heat, so more scattering can raise them.", "Branches are counted from the lowest at each wavevector.", "The phonons' mesh has 225 wavevectors, and a listed mode's share of the heat is that of all its equivalent wavevectors together. The modes nearest Γ also stand for the longer waves that the mesh misses, so their shares, and those of the lowest frequencies, depend on the mesh.", "Tunnelling between branches is in the conductivity, and is left out of the shares of the heat and of the medians.", "The 4f levels of Ho, which scatter phonons and hold heat in a real crystal, are left out.", "Wavevectors q are in the reciprocal axes of the conventional cell.", "Our tests of these vibrations against measurement had no crystal with a partly filled 4f shell in the core.", "The remaining notes are on the crystal's structure and ground state.", "Ho is calculated as trivalent, with its 4f electrons held in the core, so their moment and levels are left out. Its PAW file is pslibrary's, regenerated with an added f projector that was set by agreement with VASP.", "r²SCAN puts Cu's and Ag's filled d levels too high, so such a compound's gap is typically 0.6 to 1.1 eV too narrow, and can close."], "caution": "Some of these results are doubtful; see the notes after them.", "structure": {"cell": {"a": 9.761, "c": 5.861}, "sites": [["Ho", "6c", 0.1385, 0.3588, 0], ["Cu", "2a", 0, 0, 0.4235], ["Ge", "2b", "1/3", "2/3", 0.5808], ["S", "2b", "1/3", "2/3", 0.2062], ["S", "6c", 0.0971, 0.5751, 0.7412], ["S", "6c", 0.1042, 0.2598, 0.4477]], "relaxed_in": "r²SCAN", "starting_structure": "a calculated one from the Materials Project"}, "values": {"conductivity_W_per_m_K": 1.0, "conductivity_by_axis_W_per_m_K": {"a": 0.99, "b": 0.99, "c": 1.1}, "isotopically_pure_conductivity_W_per_m_K": 1.0, "conductivity_in_100_nm_grains_W_per_m_K": 0.85, "conductivity_by_axis_within_one_100_nm_grain_W_per_m_K": {"a": 0.82, "b": 0.82, "c": 0.91}, "frequency_below_which_heat_is_carried_in_100_nm_grains_cm-1": {"50%": 39, "90%": 89}, "percent_of_heat_by_the_lowest_three_branches_in_100_nm_grains": 69, "lattice_thermal_diffusivity_mm2_per_s": 0.51, "isochoric_heat_capacity_MJ_per_m3_K": 2.0, "heat_carriers": {"median_free_path_nm": 17, "median_speed_km_per_s": 2.3, "median_lifetime_ps": 6.6, "percent_of_heat_capacity_that_carries_half_the_heat": 0.38}, "frequency_below_which_heat_is_carried_cm-1": {"50%": 36, "90%": 75}, "percent_of_heat_by_frequency_cm-1": {"0 to 40": 58, "40 to 60": 22, "60 to 80": 11, "80 to 100": 3, "100 to 120": 2, "over 120": 4}, "percent_of_heat_by_branch": {"1": 25, "2": 24, "3": 26, "4": 5, "5": 4, "6": 3, "7 to 72": 14}, "modes_that_carry_the_most_heat": [{"branch": 3, "at": "q = (1/5, 0, 0)", "equivalent_wavevectors": 6, "frequency_cm-1": 37, "speed_km_per_s": 4.2, "lifetime_ps": 11, "percent_of_heat": 10.5}, {"branch": 3, "at": "q = (1/5, 0, 1/9)", "equivalent_wavevectors": 12, "frequency_cm-1": 45, "speed_km_per_s": 3.9, "lifetime_ps": 6.3, "percent_of_heat": 8.6}, {"branch": 2, "at": "q = (1/5, 0, 1/9)", "equivalent_wavevectors": 12, "frequency_cm-1": 27, "speed_km_per_s": 2.5, "lifetime_ps": 11, "percent_of_heat": 6.0}, {"branch": 2, "at": "q = (1/5, 0, 0)", "equivalent_wavevectors": 6, "frequency_cm-1": 22, "speed_km_per_s": 2.6, "lifetime_ps": 15, "percent_of_heat": 5.8}, {"branch": 1, "at": "q = (1/5, 0, 0)", "equivalent_wavevectors": 6, "frequency_cm-1": 21, "speed_km_per_s": 2.6, "lifetime_ps": 15, "percent_of_heat": 5.8}, {"branch": 3, "at": "q = (0, 0, 1/9)", "equivalent_wavevectors": 2, "frequency_cm-1": 24, "speed_km_per_s": 3.6, "lifetime_ps": 26, "percent_of_heat": 5.1}, {"branch": 1, "at": "q = (1/5, 0, 1/9)", "equivalent_wavevectors": 12, "frequency_cm-1": 20, "speed_km_per_s": 1.9, "lifetime_ps": 15, "percent_of_heat": 5.1}, {"branch": 1, "at": "q = (1/5, 1/5, 1/9)", "equivalent_wavevectors": 12, "frequency_cm-1": 32, "speed_km_per_s": 2.2, "lifetime_ps": 6.7, "percent_of_heat": 2.4}], "heat_capacity_weighted_anharmonic_linewidth_percent_of_frequency": 5.1, "cubic_forces_at_classical_thermal_displacements_percent_of_harmonic": 24, "four_phonon_percent_of_heat_carrying_phonons_scattering": 13, "tunnelling_percent_of_conductivity": 24}, "ground_state": {"method": "r²SCAN", "program": "our DFT code", "energy_above_hull_meV_per_atom": 0, "magnetic_order_without_4f_moments": "none"}, "notes_on_the_results": {"notes": ["The conductivity would be 14% higher without four-phonon scattering, and unchanged in the relaxation-time approximation.", "Our own correction for the longest sound waves, which phono3py's mesh samples poorly, gives 16% of the conductivity.", "The grains' walls are taken to scatter every phonon. The conductivity in grains includes 0.24 W/(m K) of tunnelling, which was calculated again with the walls' scattering added to the modes' widths. The values by axis within one grain include tunnelling.", "Tunnelling isn't calculated again for the mean values without four-phonon scattering and with one isotope of each element, but is held at 0.24 W/(m K).", "By the fitted force constants, the lowest optical mode at Γ is 45 cm⁻¹, moving the atoms mostly perpendicular to c, with 85% of its kinetic energy on Ho and 12% on S; and the lowest mode of the waves that double the cell, at M, is 44 cm⁻¹, moving the atoms mostly perpendicular to c, with 72% of its kinetic energy on Ho and 18% on S. A mode can be low because its atoms are heavy, so these shares needn't show which atom is held most loosely.", "At 600 K its phonons are strongly damped. Heat then also shifts their frequencies, which is left out, and can change the value by a third or more.", "A separate calculation of its harmonic spectrum, by frozen waves, found no imaginary mode at its own wavevectors."]}, "run_times": {"this_property": ["Drawing of randomly displaced supercells: 2 s on 4 vCPUs (AMD EPYC).", "Our DFT code, r²SCAN single point, 62 runs: from 12 s (72 atoms, 3 k-points) to 73 s (120 atoms, 9 k-points) on 16 vCPUs (AMD EPYC), summing to 33 min.", "Our DFT code, r²SCAN DFPT permittivity and Born charges with their ground state (24 atoms, 45 k-points, 288-point k-mesh for the field's response in a reduced basis): 8.6 min on 16 vCPUs (AMD EPYC).", "phono3py and FourPhonon, phonon Boltzmann transport with three-phonon scattering and randomly sampled four-phonon processes, after a fit of force constants to given forces (24 atoms, 225 three-phonon q-points): 3.3 min on 16 vCPUs (AMD EPYC).", "Together these used 12 vCPU-hours."]}}